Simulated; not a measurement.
{"film": "amorphous In–Ga–Zn oxide (In:Ga:Zn = 1:2:1)", "defect": "one added H", "method": "Plane-wave PAW DFT in VASP 6.6.1, with the potentials In_d, Ga_d_GW, Zn, O and H, at 450 eV, in a periodic amorphous cell of about 72 metal atoms, made self-consistent at the one k-point (¼, ¼, ¼). Each run begins with a rough one in PBEsol, which in a charged cell gives a BRMIX warning, as it starts from neutral atoms. Every run is a single point at a structure that r²SCAN relaxed in our DFT code, in a cell that a learned potential had quenched. A defect's structure is a minimum from a search about one site. It needn't be the lowest there, nor its charge the stable one. The cell has one defect for about 100 O, and a uniform background cancels any charge. Its O are matched to the perfect film's by the least movement, which also names any vacant site, and a distance from the defect is from the nearest of that site and its H. The O K edge is the absorption of X-rays by one O's 1s electron, in the dipole approximation, as the mean of three polarisations. The cell is made self-consistent, without spin, with a whole 1s electron or half of one taken from that O and from the cell, in the meta-GGA r²SCAN or LAK. With that density held, the empty levels are found at four special k-points. A line's energy is its level, plus the cost in total energy of the whole hole in the same functional, plus one constant for each method, which puts crystalline ZnO's highest peak at 537.6 eV, the median of seven published spectra, which span 1.1 eV. Lines are Gaussians, 1 eV wide at half height, and there are no vibrations or excitations of a second electron. Everything is for 528 to 548 eV. The edge is where the cross-section first reaches 0.25 Mb, the mean energy is weighted by it, and a peak is a maximum that stands out by 3% of the highest. An initial-state shift is the depth of r²SCAN's 1s level with no hole, less the mean in the perfect cell. For that, the levels of the half of the atoms that lie furthest from the defect are aligned with the perfect cell's. The O is the hydroxyl's, or at a vacancy the one within 4 Å whose level the vacancy changes most, up or down. It's compared with the O at the same site of the perfect film. A film's spectrum would be the mean over all its O. The initial-state shifts aren't corrected for the charged defect's periodic images or background. In, Ga and Zn count as bonded to O within 2.65, 2.35 and 2.5 Å, and to H within 2.45, 2.2 and 2.25, and H to O within 1.3.", "film's_making": "The film is modelled by 8 cubic, periodic and stoichiometric cells of 171 atoms, with no surface and no hydrogen of their own. A learned potential cooled each from a melt, at 10 K/ps from 1,900 to 700 K, at no pressure. r²SCAN relaxed the cells to zero pressure, though a cube keeps a shear stress of about 1 GPa, and aged them: it put a vacancy (neutral, and +2) or a proton at each O, or a hydride beside each metal atom, relaxed, undid that and relaxed again, and kept any form that was over 0.04 eV lower with no O–O or metal–metal bond. A wider search can still find lower ones. A sputtered or ALD film isn't made so, and its structure may differ.", "known_errors": "At three sites in r²SCAN with a whole hole, a 3×3×3 mesh in place of the four k-points changed the cross-section by 1% on average, and moved the edge and peaks by at most 0.1 eV, though a faint peak can come or go. No larger cell was tried, and no second code has repeated a spectrum.", "lab_check": "Six measured peaks of crystalline β-Ga₂O₃, In₂O₃ and Mg(OH)₂ were compared with our nearest ones. On the scale that we had fixed beforehand, from the highest peaks of ZnO and MgO, r²SCAN's with a whole hole were 1.0 eV off on average, or 30% of the peaks' spacing, which misses our bar of 15%. That matched different peaks of MgO, so after seeing the spectra we set the scale here on ZnO alone. On it the miss is 0.5 eV (15%) with a whole hole in either functional, which is no fresh test. Half a hole does as well on the oxides, but gives no separate first peak in the hydroxide. The heights weren't checked, and we found no measured spectrum of a film like these or of a defect.", "series": "O K edges: added H atoms in amorphous In–Ga–Zn oxide (In:Ga:Zn = 1:2:1)", "cell": {"name": "cell 7, site 159", "atoms_with_no_defect": "In18 Ga36 Zn18 O99", "side_Å": 12.81, "film's_density_g/cm³": 5.66}, "charge": "+1", "hydrogen_is": "a hydroxyl", "atoms_within_4_Å_of_the_defect_or_described_below,_by_their_numbers_in_this_cell,_xyz_in_Å": "H 171: 0.00 0.00 0.00; O 159: -0.71 0.68 0.19; O 141: 1.22 -0.83 -0.73; Ga 45: -2.37 -0.13 -0.20; Ga 30: -0.08 2.20 -1.03; O 106: -1.57 -1.32 -1.48; Zn 55: 0.45 -0.67 -2.50; Zn 56: -0.56 -1.32 2.32; O 121: 1.61 2.23 -0.37; In 15: 2.75 0.53 -0.23; O 115: -2.06 -2.02 0.97; O 162: -0.15 1.35 -2.75; O 77: 0.93 -2.47 1.57; Ga 21: 1.63 -2.64 -0.27; Ga 20: -1.43 -2.91 -0.54; O 83: -1.32 3.26 -0.19; O 132: -1.43 0.17 3.24; O 146: 3.18 -0.35 1.56; O 117: -3.06 0.87 -1.64; O 125: 0.75 2.84 2.26; O 98: 0.18 -3.63 -0.97; Ga 33: -0.96 3.27 1.63; O 122: -3.63 0.46 1.08; Ga 42: 2.56 -1.84 2.41", "O": "atom 159", "is": "a hydroxyl's O", "neighbours_(and_how_many_O_each_metal_has)": "Ga at 1.89 Å (5 O), Ga at 2.05 Å (5 O); H at 1.001 Å", "from_the_defect_Å": 1.0, "in_the_perfect_film": "Ga at 1.84 Å (5 O), Ga at 1.87 Å (4 O), Zn at 2.33 Å (6 O)", "moved_from_there_Å": 0.37, "initial-state_shift_in_r²SCAN_eV": 0.69, "of_which_the_change_from_the_perfect_film_eV": 1.06, "absorption_in_the_perfect_film": {"cross-section_in_Mb_at_every_0.5_eV_from_528_eV": {"r²SCAN, whole hole": "0.00 0.00 0.00 0.00 0.00 0.01 0.05 0.15 0.29 0.48 0.72 0.96 1.12 1.02 0.70 0.53 0.62 0.87 0.98 0.91 0.82 0.75 0.72 0.71 0.64 0.54 0.44 0.37 0.35 0.35 0.32 0.31 0.34 0.34 0.31 0.27 0.27 0.31 0.37 0.38 0.37", "r²SCAN, half a hole": "0.00 0.00 0.00 0.00 0.01 0.03 0.08 0.15 0.26 0.43 0.60 0.80 1.06 1.08 0.85 0.65 0.65 0.81 0.98 1.14 1.16 0.99 0.91 0.92 0.88 0.77 0.64 0.54 0.49 0.44 0.40 0.40 0.41 0.40 0.35 0.32 0.32 0.37 0.40 0.40 0.41", "LAK, whole hole": "0.00 0.00 0.00 0.00 0.00 0.01 0.06 0.15 0.29 0.47 0.72 0.97 1.13 0.98 0.64 0.50 0.62 0.85 0.94 0.86 0.76 0.72 0.71 0.70 0.63 0.54 0.45 0.37 0.35 0.36 0.34 0.33 0.34 0.33 0.29 0.25 0.26 0.30 0.35 0.36 0.35"}, "peaks_in_eV_(and_Mb)": {"r²SCAN, whole hole": "534.1 (1.12), 536.9 (0.98), 544.3 (0.35)", "r²SCAN, half a hole": "534.3 (1.11), 537.8 (1.18)", "LAK, whole hole": "534.0 (1.13), 536.9 (0.94)"}, "edge_eV": {"r²SCAN, whole hole": 531.87, "r²SCAN, half a hole": 531.95, "LAK, whole hole": 531.87}, "mean_energy_eV": {"r²SCAN, whole hole": 538.36, "r²SCAN, half a hole": 538.71, "LAK, whole hole": 538.34}}, "absorption_with_the_defect": {"cross-section_in_Mb_at_every_0.5_eV_from_528_eV": {"r²SCAN, whole hole": "0.00 0.00 0.00 0.00 0.00 0.00 0.00 0.00 0.00 0.02 0.07 0.17 0.34 0.60 0.86 0.96 0.91 0.72 0.56 0.63 0.87 1.23 1.53 1.62 1.49 1.21 0.84 0.64 0.60 0.52 0.43 0.36 0.33 0.32 0.29 0.26 0.22 0.21 0.22 0.24 0.28", "r²SCAN, half a hole": "0.00 0.00 0.00 0.00 0.00 0.00 0.00 0.00 0.01 0.04 0.09 0.17 0.30 0.47 0.63 0.79 0.84 0.71 0.51 0.47 0.58 0.77 1.05 1.31 1.53 1.70 1.61 1.33 1.11 0.91 0.76 0.64 0.54 0.48 0.42 0.34 0.28 0.25 0.26 0.29 0.33", "LAK, whole hole": "0.00 0.00 0.00 0.00 0.00 0.00 0.00 0.00 0.00 0.02 0.06 0.16 0.31 0.56 0.83 0.95 0.92 0.73 0.56 0.63 0.86 1.16 1.47 1.58 1.45 1.18 0.86 0.64 0.60 0.55 0.45 0.38 0.34 0.33 0.30 0.26 0.22 0.20 0.21 0.23 0.26"}, "peaks_in_eV_(and_Mb)": {"r²SCAN, whole hole": "535.6 (0.97), 539.4 (1.62)", "r²SCAN, half a hole": "535.9 (0.85), 540.6 (1.71)", "LAK, whole hole": "535.6 (0.95), 539.4 (1.58)"}, "edge_eV": {"r²SCAN, whole hole": 533.77, "r²SCAN, half a hole": 533.84, "LAK, whole hole": 533.83}, "mean_energy_eV": {"r²SCAN, whole hole": 539.44, "r²SCAN, half a hole": 540.22, "LAK, whole hole": 539.49}}, "change_from_the_perfect_film_eV": {"edge": {"r²SCAN, whole hole": 1.9, "r²SCAN, half a hole": 1.89, "LAK, whole hole": 1.96}, "mean energy": {"r²SCAN, whole hole": 1.09, "r²SCAN, half a hole": 1.51, "LAK, whole hole": 1.14}}, "run_times": ["r²SCAN ground state, with core levels and field gradients, in VASP, 2 runs (171 to 172 atoms): 438 to 662 s each on 16 vCPUs (AMD EPYC).", "r²SCAN single point with a core hole, and its absorption at that density, in VASP, 2 runs (171 to 172 atoms): 2,208 to 2,855 s each on 16 vCPUs (AMD EPYC).", "r²SCAN single point with half a core hole, and its absorption at that density, in VASP, 2 runs (171 to 172 atoms): 1,519 to 2,475 s each on 16 vCPUs (AMD EPYC, Intel Xeon).", "LAK single point with a core hole, and its absorption at that density, in VASP, 2 runs (171 to 172 atoms): 2,012 to 2,018 s each on 16 vCPUs (AMD EPYC).", "LAK ground state, with core levels and field gradients, in VASP, 2 runs (171 to 172 atoms): 570 to 980 s each on 16 vCPUs (AMD EPYC)."]}